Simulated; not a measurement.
{"property": "how strain changes a point defect's energies", "host": "θ-phase CuAl2", "formula": "CuAl2", "defect": "W on a site of Cu", "symbol": "W_Cu", "method": "Plane-wave PAW DFT, in a supercell of 96 sites with 6×6×6 k-points, Methfessel–Paxton smearing of 0.2 eV and the defect's own symmetry, at 0 K and without vibrations, dispersion or spin–orbit coupling. It started on that site and was rattled and relaxed, and no other site was searched. PBEsol relaxed the atoms to 0.005 eV/Å without strain, and to 0.01 at each strain of the series. r²SCAN and RPBE each moved the atoms again, without strain. Each method has its own lattice and elastic constants, and its cutoff's middle is 390 eV in PBEsol, 450 eV in r²SCAN and 390 eV in RPBE. Each relaxed cell was searched for lower electronic states of that symmetry. A strained one starts from the unstrained structure and magnetic order, so another form may come lower under strain. Dipoles come from the stress less the perfect supercell's, averaged over the defect's own symmetry.", "known_error": "On about 4×4×4 k-points the main method (PBEsol, or RPBE in Fe, Co and Ni) missed 63 measured volumes of solutes and vacancies in elemental metals by just over 25% of their mean size on average, with every clear sign right, which narrowly fails a mark that was set beforehand. It was worst in iron and for both vacancies that were checked, whose contractions came out about twice the measured ones. No compound was checked. The series' departures from straight lines depend on the k-mesh, and are unsure.", "definitions": "Strain and stress are positive in tension. The conventional cell's a lies along x and its b in the plane of x and y, and tensors are listed as xx, yy, zz, yz, xz and xy. The elastic dipole is minus the formation energy's slope in the strain, with the atoms' chemical potentials fixed. The relaxation volume is that energy's slope in the pressure, where 1 Å³ is 6.24 meV/GPa. It's the crystal's change of volume at a fixed number of sites. An atom's listed neighbours are only its nearest, and may leave out bonds that are over about a tenth longer. Under biaxial strain the crystal is a film on the named plane with a free face, and under uniaxial stress a bar along the named direction with free sides, both by linear elasticity.", "notes": ["In this host the slopes under biaxial strain or uniaxial stress may depend on the k-mesh. In three of eight repeats on a finer k-mesh in non-cubic metals, a single defect's slope under biaxial strain or uniaxial stress moved by 12 to 17%, while its volume held."], "host_crystal": {"space_group": "I4/mcm", "a_b_c_Å": {"PBEsol": [5.999, 5.999, 4.818], "r²SCAN": [6.001, 6.001, 4.8], "RPBE": [6.107, 6.107, 4.913]}, "volume_per_atom_Å3": {"PBEsol": 14.45, "r²SCAN": 14.4, "RPBE": 15.27}, "bulk_modulus_GPa": {"PBEsol": 109, "r²SCAN": 114, "RPBE": 94}, "elastic_constants_in_PBEsol_GPa": {"C11": 186, "C12": 78, "C13": 65, "C33": 194, "C44": 33, "C66": 54}}, "structure_in_PBEsol": {"point_group_within_0.04_Å": "422", "in_words": "One W has 2 Cu at 2.48 Å and 8 Al at 2.61 Å, and lies on a site of Cu, which in the perfect crystal has 10 neighbours at a mean 2.53 Å.", "nearest_atoms_Å": ["W 0.00 0.00 0.00", "Cu 0.00 0.00 2.48", "Cu 0.00 0.00 -2.48", "Al 2.10 -0.97 1.20", "Al 2.10 0.97 -1.20", "Al 0.97 2.10 1.20", "Al -2.10 0.97 1.20", "Al -0.97 -2.10 1.20", "Al 0.97 -2.10 -1.20", "Al -0.97 2.10 -1.20", "Al -2.10 -0.97 -1.20"]}, "Bader_charges_and_volumes_in_PBEsol": "W -2.98 e and 29.5 Å³; the perfect host's Al +0.90 e and 11.9 Å³; the perfect host's Cu -1.81 e and 19.5 Å³", "elastic_dipole_eV": {"PBEsol": [6.9, 6.9, 6.1, 0.0, 0.0, 0.0], "r²SCAN": [7.6, 7.6, 6.9, 0.0, 0.0, 0.0], "RPBE": [6.0, 6.0, 4.8, 0.0, 0.0, 0.0]}, "relaxation_volume_Å3": {"PBEsol": 9.7, "r²SCAN": 10.4, "RPBE": 9.5}, "slopes_of_the_formation_energy": {"meV_per_%_of_biaxial_strain": {"(0 0 1)": {"PBEsol": -96, "r²SCAN": -106, "RPBE": -89}}, "meV_per_%_of_strain_under_uniaxial_stress": {"[1 0 0]": {"PBEsol": -32, "r²SCAN": -33, "RPBE": -29}}}, "agreement_of_the_methods": "Each of the defect's volumes and slopes has 3 methods. Of the 3 that aren't close to zero, they agree on every sign, and their range is a median 15% of the largest size.", "series_in_PBEsol": {"hydrostatic_pressure": {"volume_change_%": [-1.5, 0.0, 1.5], "pressure_GPa": [1.69, 0.0, -1.58], "defect": {"change_in_formation_energy_meV": [102, 0, -96], "mean_distance_from_W_to_its_2_nearest_Cu_Å": [2.466, 2.478, 2.49]}}, "biaxial_strain_on_(0 0 1)": {"strain_%": [-2.0, -1.0, 0.0, 1.0, 2.0], "stress_GPa": [-4.53, -2.26, 0.0, 2.13, 4.16], "volume_change_per_unit_strain": 1.33, "defect": {"change_in_formation_energy_meV": [213, 101, 0, -97, -200], "mean_distance_from_W_to_its_2_nearest_Cu_Å": [2.515, 2.496, 2.478, 2.46, 2.442]}}, "uniaxial_stress_along_[1 0 0]": {"strain_%": [-1.0, 0.0, 1.0], "stress_GPa": [-1.43, 0.0, 1.45], "volume_change_per_unit_strain": 0.44, "defect": {"change_in_formation_energy_meV": [32, 0, -32], "mean_distance_from_W_to_its_2_nearest_Cu_Å": [2.484, 2.478, 2.472]}}}, "run_times": ["PBEsol relaxation, in the DFT code (96 atoms): 17 s on 32 vCPUs (AMD EPYC).", "PBEsol relaxation and search for lower states of the perfect supercell, in the DFT code (96 atoms): 37 s on 32 vCPUs (AMD EPYC).", "PBEsol relaxation and search for lower states, in the DFT code (96 atoms): 215 s on 32 vCPUs (AMD EPYC).", "PBEsol relaxations and searches for lower states under strain of the perfect supercell, in the DFT code, 3 runs (96 atoms): 70 to 139 s each on 32 vCPUs (AMD EPYC).", "PBEsol relaxations and searches for lower states under strain, in the DFT code, 3 runs (96 atoms): 408 to 607 s each on 32 vCPUs (AMD EPYC).", "r²SCAN relaxation and search for lower states of the perfect supercell, in the DFT code (96 atoms): 51 s on 32 vCPUs (AMD EPYC).", "r²SCAN relaxation and search for lower states, in the DFT code (96 atoms): 304 s on 32 vCPUs (AMD EPYC).", "RPBE relaxation and search for lower states of the perfect supercell, in the DFT code (96 atoms): 33 s on 32 vCPUs (AMD EPYC).", "RPBE relaxation and search for lower states, in the DFT code (96 atoms): 219 s on 32 vCPUs (AMD EPYC)."]}